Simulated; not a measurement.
{"formula": "Ca3PbF2", "space_group": "Cmcm", "property": "band gap", "method": {"name": "HSE06, without phonons or spin–orbit coupling, but for the values that name the coupling", "program": "dft", "known_error": "In our tests on ten halides of Tl or Pb, HSE06 without spin–orbit coupling missed the measured gap by 0.3 eV on average, either way."}, "notes": ["HSE06's band edges were sought on its k-mesh, at points where the ground state's bands lie at or near their edges, and where its own levels pointed to a narrower gap. So a place that symmetry doesn't fix is usually taken from those bands, and is only rough.", "The change that spin–orbit coupling makes to the gap is from HSE06 made self-consistent with it.", "In our tests on five halides of Tl or Pb, HSE06's gap with the coupling was 0.4 to 1.0 eV narrower than the measured one.", "Coordinates of k are in the reciprocal axes of the conventional cell."], "structure": {"cell": {"a": 9.006, "b": 11.647, "c": 5.293}, "sites": [["Ca", "4c", 0, 0.1107, 0.25], ["Ca", "8g", 0.2017, 0.387, 0.25], ["Pb", "4c", 0, 0.6945, 0.25], ["F", "8e", 0.1526, 0, 0]], "relaxed_in": "r²SCAN", "starting_structure": "a calculated one from the Alexandria database"}, "values": {"band_gap_eV": 1.26, "gap_type": "indirect, but nearly direct", "valence_top_at": "near k = (0, 0.67, 0)", "conduction_bottom_at": "Γ", "least_direct_gap_eV": 1.27, "least_direct_gap_at": "Γ", "band_gap_with_spin_orbit_eV": 0.97, "gap_type_with_spin_orbit": "direct, or nearly so", "least_direct_gap_with_spin_orbit_eV": 0.97}, "ground_state": {"method": "r²SCAN", "program": "dft", "energy_above_hull_meV_per_atom": 5, "band_gap_eV": 1.23, "band_gap_with_spin_orbit_eV": 0.96, "magnetic_order": "none"}, "run_times": {"this_property": ["HSE06 single point with band energies, 2 runs (12 atoms): 12 s (16 k-points, bands at 1 k-point) and 15 s (54 k-points, bands at 5 k-points) on 16 vCPUs.", "HSE06+SOC single point with band energies (12 atoms, 16 k-points, bands at 1 k-point): 37 s on 16 vCPUs (AMD EPYC).", "Together these used 17 vCPU-minutes."]}}